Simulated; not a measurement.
{"title": "A matched pair for the selective deposition of Mo: MoOCl₄, with no inhibitor, on Ru(10-10) and on SiO₂", "precursor": "MoOCl₄ [tetrachlorooxomolybdenum]", "co-reactant": "H₂ [hydrogen]", "series": ["Selective deposition: MoOCl₄ [tetrachlorooxomolybdenum], with no inhibitor, on two surfaces. The first is each member in turn, and the second is amorphous SiO₂ with 4.1 OH per nm²", "Selective deposition: each precursor, with no inhibitor, on two surfaces. The first is bare Ru(10-10), and the second is amorphous SiO₂ with 4.1 OH per nm²"], "method": "Plane-wave PAW DFT, on periodic slabs. Learned potentials quenched any glass and proposed the poses and paths, and r²SCAN+rVV10 refined the lowest, so it gives the structures, bond lengths and charges. The other functionals' energies are single points on those structures, with hybrids only where the slab has a gap. A lower pose or path may exist, and only a few sorts of first reaction were searched.", "known_errors": "Such calculations failed our test of whether they predict a measured selectivity. A kinetic rule, which we fixed beforehand, turned their energies into a call of growth on one surface, on the other, or with no selectivity. It was right for 22 of 50 published cases (44%), where always saying “no selectivity” is right for 25. Of the 25 selective cases it got 6 and had 3 backwards, and it called 9 of the other 25 selective. Where all the functionals agreed it was right for 19 of 38. On 24 further cases it got 11, as does that same guess. This tests the slabs, the energies and that rule together, and says nothing of any one energy's accuracy. The simpler comparisons of rates that are given here weren't tested themselves, and neither they nor the methods' agreement should be read as a forecast of whether or where a film grows. Each surface is one small, ideal patch, which is taken to stay as it is. A rate is that of the most reactive site that was found, however scarce, so a face with few such sites can seem as reactive as one with many. Steps, grain boundaries, dirt, later reactions, the precursor's decomposition in the gas and the growth of nuclei are left out, so a ratio of first steps' rates isn't a film's selectivity. This method's transition states missed our check against measurements: r²SCAN+rVV10 put 18 of 19, mostly of small molecules on silicon and metals, lower against the gas than experiments do, and was off by 0.38 eV on average (76% of their mean size, or 3.7 decades in a rate at 250 °C), and rev-vdW-DF2 by 0.30 eV (59%). A second check judged r²SCAN+rVV10's mean errors by pass marks that we fixed beforehand. Its measurements are mostly of small molecules, and its desorptions mostly of weakly bound ones, near 200 K. The 55 free-energy barriers to desorption from metals were 22% off, mostly too high, which passes, but is no better than guessing one value for all (rev-vdW-DF2 was 30% off, mostly too low, and misses). Without Au and Ag r²SCAN+rVV10's error is 32%, which would miss. The 31 on bare oxides and graphite were 18% off, which passes (rev-vdW-DF2 was 29% off, and misses). The 20 prefactors of desorption were 1.5 decades off, mostly too high, which only just passes, but is no better than guessing one value for all. The 16 free-energy barriers to a first reaction on metals were 26% off, mostly too low, which misses (rev-vdW-DF2 was 26% off, mostly too low, and misses). The 14 free-energy barriers to a layer's decomposition on metals were 51% off, mostly too high, which misses, and is no better than guessing one value for all (rev-vdW-DF2 was 50% off, and misses). The worst was four times too high, in a perfect layer that left its fragments no free site, and 3 more layers gave no value. The 10 chances that a precursor reacts at a collision were 4.2 decades off, too high in 8, which misses, and is no better than guessing one value for all (rev-vdW-DF2 was 4.0 decades off, too high in 8, and misses). About half of those references are our estimates from the dose that saturates a face, whereas the calculation is for its best site. The 12 chances that H₂ or CH₄ reacts at a collision with a metal were 1.6 decades off, too high in 12, which passes (rev-vdW-DF2 was 1.0 decades off, too high in 10, and passes). The 43 full layers' densities were 27% off, which misses. On metals the outcome was right for 42 of 43 molecules that react on heating, and 18 of 27 that leave whole, which misses. Another 5 of its slowest cases hadn't ended. No rate was checked for a precursor of Mo, Ru or Hf, on a native oxide, or for any precursor on a layer. The SiO₂ slab isn't in its lowest form. The values here count from the slab as it was prepared, unless they say otherwise.", "definitions": "Energies are electronic ones, in eV, with no zero-point term. A binding energy, a top and a reaction energy count from the surface and the molecule apart, and are negative where they lie lower. A reaction's top is its highest saddle, or what stands in for one, and its products may lie higher still. Its barrier is that top above the whole molecule's bound state, as it's given. No barrier was searched between that state and the gas or a path's start, so the desorption barrier is taken as the binding's size. A reaction's values are those of the site where its path was followed, and its product may lie lower at another. A table of the fastest reaction's rates takes each method's own fastest at each temperature. A star marks what is bound to the surface, and ·H a molecule or ligand that has taken up a hydrogen.", "rates": {"about": "Rates are by transition-state theory, from each named method's energies on r²SCAN+rVV10's structures, with a value for each temperature. The spread is the range of the methods' logarithms. rev-vdW-DF2 and optB88-vdW are close kin, so their agreement shows little. Gases are ideal, with their translation, rigid rotation, symmetry number and spin. Calculated vibrations are r²SCAN+rVV10's harmonic ones, of the whole molecule and of the surface's light atoms that it engages. A small imaginary one counts as real, and any under 50 cm⁻¹ is raised to that. Estimated vibrations come from a rule of ours, which turns a gas's rigid motions into soft vibrations and is fitted to calculated ones, so their prefactors are only typical ones. On 919 calculated states, most of them outside that fit, it misses the free energy's thermal part by 12% on average (about 13-fold in a rate at 280 °C), and by far more with bulky ligands, so it's shifted to match a like calculated state where there is one. Where H₂ meets a precursor's fragment, the estimate for a top or an added product is instead the median of the like calculated ones, which misses those by 7% on average. Every site is taken to cover 0.2 nm², to match the calculated one, to ignore its neighbours and to trap each molecule that strikes it while it's empty. Desorption follows from that by detailed balance. “At once” marks a constant over kT/h, about 10¹³ s⁻¹, where this theory fails and no spread is given. A reaction's rate is how fast an unreacted site is converted for good, if that were its only reaction. A product can fall back until its by-product leaves, or until a further step uses it up, which is assumed to take a second. Only the time that a site spends unreacted is counted, so a rate can exceed that step's. A reaction with no barrier, whose product lies below the bound molecule, is taken straight from the gas, with no wait as that molecule, so its rate is an upper limit. An H atom that splits off an arriving molecule on a metal is assumed not to return. The rate includes the wait for a molecule, so it can't exceed the collisions, and methods that all reach that limit may still differ on the barrier. Tunnelling, other conformers and a weakly bound molecule's free gliding are left out, so the spread isn't the whole error. These are single steps on an ideal face, and not rates of growth.", "celsius": [250, 400, 550], "pressures_Pa": {"precursor": 10, "co-reactant": 100}}, "surfaces": {"Ru(10-10)": {"is": "bare Ru(10-10)", "note": "In r²SCAN+rVV10 this slab is slightly lower with weak magnetic moments, which are probably an artefact of the functional.", "work_function_eV": {"r²SCAN+rVV10": 4.86}}, "SiO₂": {"is": "amorphous SiO₂ with 4.1 OH per nm²", "note": "This is one patch of 1.5 nm² of one glass, whose sites differ from each other and from other patches'. It has strained small rings, and hollows about 5 Å deep.", "slab's_band_edges_from_the_vacuum_eV": {"r²SCAN+rVV10": {"highest_filled": -8.15, "lowest_empty": -1.93}, "HSE06-D3(BJ)": {"highest_filled": -9.09, "lowest_empty": -1.75}}}}, "precursor_on_the_clean_surfaces": {"Ru(10-10)": {"cell": "0.92 nm², 64 atoms before the gas, 3×3 k-points and 540 eV", "doubts": ["Some of these results are doubtful; see the notes after them."], "whole_molecule": {"held_by": "4 bonds between its Mo and the face's Ru, 5 bonds between its Cl and the face's Ru and 2 bonds between its O and the face's Ru", "shortest_distances_Å": {"its Mo to the face's Ru": 2.59, "its Cl to the face's Ru": 2.32, "its O to the face's Ru": 1.98}, "its_most_stretched_bond": "Mo–O, by 21%", "bader_charge_of_the_bound_molecule_e": -1.37, "binding_energy_eV": {"r²SCAN+rVV10": -6.32, "rev-vdW-DF2": -5.85, "optB88-vdW": -5.72, "spread": "0.60 eV (9%)"}, "vibrations": "calculated", "desorption": {"log10_prefactor_per_second_at_400_C": 17.8, "log10_rate_constant_per_second": {"r²SCAN+rVV10": [-41.9, -28.5, -20.1], "rev-vdW-DF2": [-37.3, -25.0, -17.2], "optB88-vdW": [-36.1, -24.1, -16.4], "spread": [5.8, 4.4, 3.7]}}}, "fastest_reaction_by_r²SCAN+rVV10_at_400_C": {"equation": "MoOCl₄ → MoOCl₃* + Cl*", "doubts": ["Some of these results are doubtful; see the notes after them."], "sort": "scission of its Mo–Cl bond", "lengths_at_its_top_Å": {"Mo–Cl, parting": 3.34}, "bader_charge_of_the_gas's_atoms_at_its_end_e": -1.65, "barrier_eV": {"r²SCAN+rVV10": 0.18, "rev-vdW-DF2": 0.17, "optB88-vdW": 0.14, "spread": "0.04 eV (22%)"}, "top_eV": {"r²SCAN+rVV10": -6.15, "rev-vdW-DF2": -5.68, "optB88-vdW": -5.58, "spread": "0.57 eV (9%)"}, "reaction_energy_eV": {"r²SCAN+rVV10": -7.27, "rev-vdW-DF2": -6.7, "optB88-vdW": -6.53, "spread": "0.74 eV (10%)"}, "vibrations": "calculated", "log10_prefactor_per_second_at_400_C": 12.7, "notes_on_the_results": {"doubts": ["Its reaction energy is that of a lower form of the product, to which no way was calculated."]}}, "log10_rate_of_the_fastest_reaction_per_site_per_second": {"r²SCAN+rVV10": [4.2, 4.1, 4.0], "rev-vdW-DF2": [4.2, 4.1, 4.0], "optB88-vdW": [4.2, 4.1, 4.0], "spread": [0.0, 0.0, 0.0]}, "other_reactions": [{"equation": "MoOCl₄ → MoCl₄* + O*", "doubts": ["Some of these results are doubtful; see the notes after them."], "r²SCAN+rVV10": {"top_eV": -5.82, "reaction_energy_eV": -6.88}, "notes_on_the_results": {"doubts": ["One of its bonds parts where no saddle was located, so its saddle is that of another stage.", "Its reaction energy is that of a lower form of the product, to which no way was calculated."]}}], "notes_on_the_results": {"doubts": ["The bound molecule has a bond far longer than in the gas (Mo–O, by 21%), so it's only loosely called whole."]}}, "SiO₂": {"cell": "1.45 nm², 101 atoms before the gas, 1×1 k-points and 540 eV", "whole_molecule": {"held_by": "1 bond between its Mo and the face's O and 1 hydrogen bond between its Cl and the face's H", "shortest_distances_Å": {"its Mo to the face's O": 2.42, "its Cl to the face's H": 2.36}, "its_most_stretched_bond": "Mo–Cl, by 4%", "bader_charge_of_the_bound_molecule_e": -0.02, "binding_energy_eV": {"r²SCAN+rVV10": -0.96, "rev-vdW-DF2": -0.78, "optB88-vdW": -0.95, "HSE06-D3(BJ)": -0.97, "ωB97M-V": -0.99, "spread": "0.21 eV (22%)"}, "vibrations": "calculated", "desorption": {"log10_prefactor_per_second_at_400_C": 17.2, "log10_rate_constant_per_second": {"r²SCAN+rVV10": [9.2, 11.0, 12.1], "rev-vdW-DF2": [10.9, 12.3, 13.2], "optB88-vdW": [9.3, 11.0, 12.1], "HSE06-D3(BJ)": [9.0, 10.9, 12.0], "ωB97M-V": [8.9, 10.7, 11.9], "spread": [2.0, 1.6, 1.3]}}}, "fastest_reaction_by_r²SCAN+rVV10_at_400_C": {"equation": "O–H* + MoOCl₄ → O–MoOCl₃* + HCl", "doubts": ["Some of these results are doubtful; see the notes after them."], "sort": "exchange of its Cl with the face's O–H", "lengths_at_its_top_Å": {"O–Mo, forming": 3.18}, "barrier_eV": {"r²SCAN+rVV10": 0.66, "rev-vdW-DF2": 0.58, "optB88-vdW": 0.61, "HSE06-D3(BJ)": 0.63, "ωB97M-V": 0.68, "spread": "0.10 eV (15%)"}, "top_eV": {"r²SCAN+rVV10": -0.3, "rev-vdW-DF2": -0.2, "optB88-vdW": -0.33, "HSE06-D3(BJ)": -0.34, "ωB97M-V": -0.31, "spread": "0.14 eV (47%)"}, "reaction_energy_with_the_by_product_in_the_gas_eV": {"r²SCAN+rVV10": 0.03, "rev-vdW-DF2": 0.08, "optB88-vdW": -0.03, "HSE06-D3(BJ)": -0.04, "ωB97M-V": -0.06, "spread": "0.14 eV"}, "the_same_with_the_product_settled_to_a_lower_form_which_the_rates_do_not_use_eV": {"r²SCAN+rVV10": -0.5, "rev-vdW-DF2": -0.35, "optB88-vdW": -0.5, "HSE06-D3(BJ)": -0.54, "ωB97M-V": -0.63, "spread": "0.28 eV (56%)"}, "desorption_barrier_of_the_by_product_eV": {"r²SCAN+rVV10": 0.5, "rev-vdW-DF2": 0.4, "optB88-vdW": 0.44, "HSE06-D3(BJ)": 0.42, "ωB97M-V": 0.36, "spread": "0.14 eV (28%)"}, "vibrations": "calculated", "log10_prefactor_per_second_at_400_C": 13.0, "notes_on_the_results": {"doubts": ["Its top is that of an earlier step, on the one way that DFT traced back from its path's start, and another way might be lower."]}}, "log10_rate_of_the_fastest_reaction_per_site_per_second": {"r²SCAN+rVV10": [1.4, 1.0, 0.8], "rev-vdW-DF2": [0.5, 0.3, 0.2], "optB88-vdW": [1.8, 1.3, 1.0], "HSE06-D3(BJ)": [1.9, 1.4, 1.1], "ωB97M-V": [1.6, 1.1, 0.9], "spread": [1.4, 1.1, 0.9]}, "other_reactions": [{"equation": "O–H* + MoOCl₄ → O–MoCl₄(OH)*", "doubts": ["Some of these results are doubtful; see the notes after them."], "r²SCAN+rVV10": {"top_eV": -0.11, "reaction_energy_eV": -0.13}, "notes_on_the_results": {"doubts": ["At 400 °C its product mostly falls back.", "Its product is only a shoulder just past the saddle, and no settled form of it was found."]}}]}}, "co_reactant_on_the_clean_surface": {"Ru(10-10)": {"cell": "0.92 nm², 64 atoms before the gas, 3×3 k-points and 510 eV", "doubts": ["Some of these results are doubtful; see the notes after them."], "whole_molecule": {"held_by": "2 bonds between its H and the face's Ru", "shortest_distances_Å": {"its H to the face's Ru": 1.72}, "its_most_stretched_bond": "H–H, by 25%", "bader_charge_of_the_bound_molecule_e": -0.08, "binding_energy_eV": {"r²SCAN+rVV10": -0.73, "rev-vdW-DF2": -0.59, "optB88-vdW": -0.52, "spread": "0.21 eV (29%)"}, "vibrations": "calculated", "desorption": {"log10_prefactor_per_second_at_400_C": 14.4, "log10_rate_constant_per_second": {"r²SCAN+rVV10": [7.9, 9.4, 10.3], "rev-vdW-DF2": [9.3, 10.4, 11.1], "optB88-vdW": [10.0, 11.0, 11.6], "spread": [2.1, 1.6, 1.3]}}}, "fastest_reaction_by_r²SCAN+rVV10_at_400_C": {"equation": "H₂ → H* + H*", "doubts": ["Some of these results are doubtful; see the notes after them."], "sort": "scission of its H–H bond", "bader_charge_of_the_gas's_atoms_at_its_end_e": -0.52, "reaction_energy_eV": {"r²SCAN+rVV10": -1.25, "rev-vdW-DF2": -1.09, "optB88-vdW": -1.02, "spread": "0.23 eV (18%)"}, "vibrations": "calculated", "notes_on_the_results": {"doubts": ["No barrier was found on the path to its product. By r²SCAN+rVV10 at 400 °C its H could return within a second, so its rate holds only if that H is carried off."]}}, "log10_rate_of_the_fastest_reaction_per_site_per_second": {"r²SCAN+rVV10": [6.2, 6.2, 6.1], "rev-vdW-DF2": [6.2, 6.2, 6.1], "optB88-vdW": [6.2, 6.2, 6.1], "spread": [0.0, 0.0, 0.0]}, "notes_on_the_results": {"doubts": ["The bound molecule has a bond far longer than in the gas (H–H, by 25%), so it's only loosely called whole."]}}}, "co_reactant_on_what_the_precursor_leaves_at_250_C": {"SiO₂": {"the_fragment": "It's the product of O–H* + MoOCl₄ → O–MoOCl₃* + HCl. The fragment is taken as given. By r²SCAN+rVV10 at 250 °C and 10 Pa it forms at 10^1.4 s⁻¹ for each site. That first reaction has doubts of its own. An atom that is called the face's may be the fragment's.", "cell": "1.45 nm², 105 atoms before the gas, 1×1 k-points and 540 eV", "whole_molecule": {"held_by": "no bond or hydrogen bond, going by distances", "shortest_distances_Å": {"its H to the face's Cl": 3.47}, "bader_charge_of_the_bound_molecule_e": 0.0, "binding_energy_eV": {"r²SCAN+rVV10": -0.02, "rev-vdW-DF2": -0.02, "optB88-vdW": -0.03, "HSE06-D3(BJ)": -0.04, "ωB97M-V": -0.03, "spread": "0.02 eV"}, "vibrations": "calculated", "desorption": {"log10_prefactor_per_second_at_400_C": 11.1, "log10_rate_constant_per_second": {"r²SCAN+rVV10": [12.0, 11.8, 11.6], "rev-vdW-DF2": [11.9, 11.8, 11.6], "optB88-vdW": [11.9, 11.7, 11.6], "HSE06-D3(BJ)": [11.8, 11.7, 11.5], "ωB97M-V": [11.9, 11.7, 11.6], "spread": [0.2, 0.1, 0.1]}}}, "fastest_reaction_by_r²SCAN+rVV10_at_400_C": {"equation": "MoOCl₃* + H₂ → MoHOCl₂* + HCl", "sort": "transfer of its hydrogen to the fragment's Cl", "lengths_at_its_top_Å": {"H–H, parting": 0.79, "H–Cl, forming": 2.05, "Mo–H, forming": 2.06}, "barrier_eV": {"r²SCAN+rVV10": 1.24, "rev-vdW-DF2": 1.26, "optB88-vdW": 1.28, "HSE06-D3(BJ)": 1.26, "ωB97M-V": 1.21, "spread": "0.07 eV (6%)"}, "top_eV": {"r²SCAN+rVV10": 1.21, "rev-vdW-DF2": 1.24, "optB88-vdW": 1.25, "HSE06-D3(BJ)": 1.22, "ωB97M-V": 1.18, "spread": "0.07 eV (6%)"}, "reaction_energy_with_the_by_product_in_the_gas_eV": {"r²SCAN+rVV10": 1.04, "rev-vdW-DF2": 1.02, "optB88-vdW": 1.09, "HSE06-D3(BJ)": 0.84, "ωB97M-V": 0.74, "spread": "0.35 eV (34%)"}, "desorption_barrier_of_the_by_product_eV": {"r²SCAN+rVV10": 0.39, "rev-vdW-DF2": 0.35, "optB88-vdW": 0.45, "HSE06-D3(BJ)": 0.42, "ωB97M-V": 0.39, "spread": "0.10 eV (26%)"}, "vibrations": "calculated", "log10_prefactor_per_second_at_400_C": 8.9}, "log10_rate_of_the_fastest_reaction_per_site_per_second": {"r²SCAN+rVV10": [-8.8, -6.0, -4.2], "rev-vdW-DF2": [-9.0, -6.2, -4.3], "optB88-vdW": [-9.1, -6.2, -4.4], "HSE06-D3(BJ)": [-8.8, -6.0, -4.2], "ωB97M-V": [-8.5, -5.8, -4.0], "spread": [0.6, 0.4, 0.4]}, "other_reactions": [{"equation": "MoOCl₃* + H₂ → MoHCl₃(OH)*", "r²SCAN+rVV10": {"top_eV": 2.19, "reaction_energy_eV": 1.09}, "notes_on_the_results": {"doubts": ["At 400 °C its product mostly falls back."]}}]}}, "comparison": {"about": "These are calculated steps on ideal slabs, and no forecast of whether or where a film grows, even where the methods agree. A rule that we built on such steps called 22 of 50 published cases of selective deposition rightly (44%), where always saying “no selectivity” gets 25. What follows comes from the same states as the rates above. The precursor's uptake is how often an empty site gains it for at least a second. Where the bound molecule stays that long, every collision is assumed to count, less any that a calculated saddle before that state turns back. Otherwise it's the collisions times the chance of its likeliest reaction that leaves its central atom there. It has a range where a product can fall back or carry that atom off, or where the whole molecule, if it ignored its neighbours, would fill most sites but leaves within a second, as the further step that uses that state up takes a second or no time. Where r²SCAN+rVV10 has a by-product leave within that second, its calculated exit is the further step, and gives no range.", "log10_of_the_precursor's_uptake_on_Ru(10-10)_over_that_on_SiO₂": {"r²SCAN+rVV10": [2.7, 3.1, 3.3], "rev-vdW-DF2": [3.6, 3.8, 3.8], "optB88-vdW": [2.4, 2.8, 3.0], "spread": [1.2, 1.0, 0.8]}, "at_400_C": "By r²SCAN+rVV10, on Ru(10-10) the precursor binds by 6.3 eV and stays, and is assumed to be taken up at every collision, which is an upper limit, as any barrier on its way in is left out. On Ru(10-10) its bound state already has a bond far longer than in the gas, and so is partly reacted. On SiO₂ the precursor is taken up by reacting (O–H* + MoOCl₄ → O–MoOCl₃* + HCl), at about 10^1 s⁻¹. On SiO₂ that reaction may have an easier way than the one that is given, so the rate may be too low. Its calculated uptake is at least tenfold faster on Ru(10-10) by all 3 methods. It's over 1 s⁻¹ on both by all 3 methods."}, "run_times": {"about": "Measured hours of all the calculations that this pair draws on, most of which other records share. A card is a GPU.", "programs": ["dft", "dft", "PET-MAD-S 1.6.0", "simple-dftd3 1.7"], "r²SCAN+rVV10": {"core_hours": 927.82}, "rev-vdW-DF2": {"core_hours": 45.5}, "optB88-vdW": {"core_hours": 27.78}, "HSE06-D3(BJ)": {"core_hours": 8.16, "card_hours": 0.06}, "ωB97M-V": {"core_hours": 15.48, "card_hours": 0.13}, "searches, and other runs": {"core_hours": 167.62, "card_hours": 0.1}}}